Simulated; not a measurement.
{"formula": "Ba3Al2Sn2", "space_group": "Immm", "property": "plasma frequency and Fermi velocity", "method": {"name": "r²SCAN", "program": "The DFT code and BoltzTraP2 26.3.1", "known_error": "In our tests on 28 metals, its plasma frequencies missed the measured ones by 13% in the median and were mostly too high, most of all in the magnets Fe and FeSn, at 1.7 and 2.6 times the measured."}, "notes": ["BoltzTraP2 interpolated the bands from 420 irreducible k-points. The sums over the Fermi surface are at 300 K, without spin–orbit coupling. The plasma frequency is Drude's, unscreened. All electrons are taken to have one mean free path λ, which isn't calculated. Correlations that make electrons heavier are left out."], "values": {"plasma_frequency_eV": 1.95, "rms_fermi_velocity_1e5_m_per_s": 3.86, "resistivity_times_mean_free_path_1e-16_ohm_m2": 52.2, "lowest_plasma_frequency_eV": 0.64, "highest_plasma_frequency_eV": 2.59, "resistivity_times_mean_free_path_along_best_axis_1e-16_ohm_m2": 30.3, "resistivity_times_mean_free_path_along_worst_axis_1e-16_ohm_m2": 412}, "structure": {"cell": {"a": 4.613, "b": 5.286, "c": 20.722}, "sites": [["Ba", "2a", 0, 0, 0], ["Ba", "4j", 0.5, 0, 0.182], ["Al", "4i", 0, 0, 0.4385], ["Sn", "4j", 0.5, 0, 0.3644]], "relaxed_in": "r²SCAN", "starting_structure": "a measured one from the Crystallography Open Database"}, "ground_state": {"method": "r²SCAN", "program": "dft", "energy_above_hull_meV_per_atom": 0, "magnetic_order": "none"}, "notes_on_the_results": {"notes": ["The plasma frequency is 2.59 eV along a, 2.06 along b and 0.64 along c, with a root mean square of 1.95.", "The resistivity times λ is 30.3 × 10⁻¹⁶ Ω m² along a, 45.3 along b and 412 along c, with a harmonic mean of 52.2."]}, "run_times": {"this_property": ["r²SCAN single point with band energies (7 atoms, 240 k-points, bands at 62 k-points): 14 s on 4 vCPUs (AMD EPYC).", "r²SCAN single point with band energies, 4 runs (7 atoms, 240 k-points): from 6 s (bands at 145 k-points) to 22 s (bands at 320 k-points) on 16 vCPUs, summing to 53 s.", "BoltzTraP2, band interpolation and Boltzmann transport, 3 runs (7 atoms, 3 bands): from 2 s (420 irreducible k-points) to 3 s (145 irreducible k-points) on 4 vCPUs (Intel Xeon), summing to 8 s.", "Together these used 16 vCPU-minutes."]}}